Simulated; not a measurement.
{"formula": "AgInP2O7", "space_group": "P2_1/c", "property": "spin–orbit splittings at the band edges", "method": {"name": "r²SCAN with spin–orbit coupling", "program": "dft", "known_error": "In our tests on 11 semiconductors with no atom heavier than tellurium, r²SCAN's split-off energies were typically 5% under the measured ones (in Carrier and Wei, arXiv:cond-mat/0403409), while its gaps are usually too narrow, and its spin splittings have had only one test against measurement (Sakano et al., arXiv:1205.3005)."}, "notes": ["The bands, and so the gap, were made self-consistent with spin–orbit coupling, with no atom moved.", "The crystal has an inversion, which with time reversal keeps every level twofold, so no band's spins are split.", "The remaining notes are on the crystal's structure and ground state.", "r²SCAN puts Cu's and Ag's filled d levels too high, so such a compound's gap is typically 0.8 to 1.5 eV too narrow, and can close."], "structure": {"cell": {"a": 7.504, "b": 8.302, "c": 9.859, "beta": 111.93}, "sites": [["Ag", "4e", 0.2021, 0.0293, 0.1895], ["In", "4e", 0.2453, 0.0041, 0.7461], ["P", "4e", 0.1769, 0.7114, 0.9484], ["P", "4e", 0.4216, 0.2476, 0.0376], ["O", "4e", 0.0439, 0.5889, 0.8465], ["O", "4e", 0.1347, 0.6145, 0.3939], ["O", "4e", 0.1941, 0.7032, 0.1065], ["O", "4e", 0.3251, 0.2156, 0.8751], ["O", "4e", 0.309, 0.1334, 0.5877], ["O", "4e", 0.3785, 0.6627, 0.9368], ["O", "4e", 0.471, 0.0936, 0.1305]], "relaxed_in": "r²SCAN", "starting_structure": "a measured one from the Crystallography Open Database"}, "values": {"r²SCAN_gap_without_the_coupling_eV": 3.13, "r²SCAN_gap_with_the_coupling_eV": 3.07, "valence_top_at": "Γ", "conduction_bottom_at": "Γ", "valence_spin_splitting_meV": 0, "valence_spin_splitting_coefficient_α_eV_Å": 0, "conduction_spin_splitting_meV": 0, "conduction_spin_splitting_coefficient_α_eV_Å": 0}, "ground_state": {"method": "r²SCAN", "program": "dft", "energy_above_hull_meV_per_atom": 0, "magnetic_order": "none"}, "notes_on_the_results": {"notes": ["Without the coupling, neither edge is a threefold level that lies clear of the other bands, so no split-off energy is given."]}, "run_times": {"this_property": ["r²SCAN+SOC single point with band energies (44 atoms, 20 k-points, with a search for the band edges over many further k-points): 52 s on 16 vCPUs (AMD EPYC)."]}}